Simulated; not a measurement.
{"material": "amorphous Nb₀.₇Y₀.₃O₁.₃₄N₀.₅₇ on Si", "family": "amorphous insulators on silicon, germanium and other cubic channels", "design": {"channel": "Si", "host": "Nb", "guest": "Y", "share": 0.3, "nitrogen": 0.3}, "what": "one cell of amorphous Nb₀.₇Y₀.₃O₁.₃₄N₀.₅₇", "formula": "Nb23Y10N19O44", "method": "Quenched from the melt with the learned potential PET-MAD, which also gave the vibrations, and relaxed with its cell in r²SCAN (our DFT code). The gap with vibrations is from one snapshot, so its difference from the gap at rest is noisy. A gap is at Γ. It passes over one filled level for every 20 anions, and up to as many empty ones that are spread over fewer than ten atoms. The optical permittivity is from r²SCAN in VASP.", "check_against_measurements": {"summary": "This method failed its check, against internal photoemission from one group on 12 channels and photoemission from seven groups on silicon. Between channels, a change in the insulator's conduction edge over the channel's valence edge was 0.68 eV off (root mean square), where 0.5 was allowed and predicting no change gives 0.70. A change of insulator was 0.69 eV off for electrons, against 0.64, and 0.87 for holes, against 0.92. Without silica, both were about twice as far off as predicting no change. Against internal photoemission, the conduction edges of insulators other than silica lay 0.5 eV too low on silicon, on average, and 0.5 eV too high on germanium. Barriers for holes were 0.7 eV too high on average, and Al₂O₃'s and HfO₂'s on silicon 0.9 to 2.3 eV too high. Nine of the alloy channels weren't compared, SiGe among them. The channel's gap, which the barrier for electrons subtracts, is unchecked, as are the density, the permittivity and the bonds.", "properties": {}}, "caveats": ["By our own rule, a cell is partly crystallised if its cations' strongest Bragg peak is over half a perfect crystal's. Glassy ones have 0.15 to 0.4 of it, and some lie between.", "The hybrid's gaps of these glasses can miss those of real films by about 2 eV either way. Silica's is 9.9 eV against a measured 8.9 (Afanas'ev and Stesmans, 2000)."], "quench_ps": 13.8, "partly_crystallised": false, "gap_ev": {"r2scan": 2.441, "hse06": 3.228, "dielectric_dependent_pbe0": 3.413, "dielectric_dependent_pbe0_with_vibrations": 3.195}, "cations": {"Nb": {"anions_around": 5.435, "median_bond_angstrom": 2.0}, "Y": {"anions_around": 6.9, "median_bond_angstrom": 2.336}}, "largest_force_left_ev_angstrom": 0.081, "structure_from_learned_potential": {"lattice_angstrom": [[11.263, 0.0, 0.0], [0.0, 11.263, 0.0], [0.0, 0.0, 11.263]], "sites_fractional": [["O", 0.7869, 0.1908, 0.786], ["N", 0.2243, 0.2684, 0.7384], ["Nb", 0.1367, 0.1994, 0.2588], ["Nb", 0.1213, 0.7216, 0.6577], ["O", 0.136, 0.7729, 0.9804], ["Y", 0.4466, 0.0435, 0.9476], ["O", 0.6498, 0.3907, 0.5208], ["O", 0.178, 0.0496, 0.6302], ["Nb", 0.1727, 0.9118, 0.0933], ["Nb", 0.7353, 0.9463, 0.4869], ["O", 0.6362, 0.1807, 0.3265], ["Y", 0.7428, 0.5668, 0.4924], ["O", 0.1794, 0.3491, 0.3895], ["Nb", 0.4708, 0.5948, 0.9916], ["O", 0.1583, 0.5688, 0.2988], ["O", 0.0396, 0.7594, 0.2979], ["Nb", 0.189, 0.6112, 0.9491], ["O", 0.0729, 0.4155, 0.6049], ["N", 0.0652, 0.5516, 0.0645], ["O", 0.3533, 0.8713, 0.4021], ["Y", 0.8755, 0.1972, 0.9627], ["N", 0.837, 0.7059, 0.2197], ["O", 0.9839, 0.3658, 0.9156], ["Nb", 0.4901, 0.4235, 0.5729], ["Y", 0.2437, 0.2175, 0.5417], ["N", 0.9439, 0.5223, 0.3892], ["Nb", 0.6097, 0.3257, 0.0296], ["O", 0.6345, 0.6425, 0.3371], ["N", 0.3913, 0.0811, 0.5302], ["O", 0.7574, 0.3808, 0.9703], ["O", 0.7065, 0.7888, 0.5192], ["N", 0.856, 0.6499, 0.9211], ["Nb", 0.9865, 0.5974, 0.2317], ["Nb", 0.6477, 0.0504, 0.206], ["Y", 0.1531, 0.3033, 0.0022], ["O", 0.3057, 0.1953, 0.9322], ["O", 0.6094, 0.6395, 0.0816], ["Nb", 0.3179, 0.9299, 0.5599], ["N", 0.6471, 0.0596, 0.5892], ["O", 0.3622, 0.645, 0.3639], ["Y", 0.4288, 0.6847, 0.7112], ["Nb", 0.1963, 0.4355, 0.7362], ["Nb", 0.4021, 0.318, 0.8444], ["Nb", 0.7558, 0.0365, 0.7588], ["O", 0.26, 0.9778, 0.9632], ["N", 0.2551, 0.4458, 0.9051], ["O", 0.1579, 0.6246, 0.524], ["N", 0.8787, 0.9586, 0.381], ["O", 0.1633, 0.853, 0.4874], ["O", 0.6218, 0.9453, 0.3555], ["N", 0.0008, 0.9197, 0.106], ["N", 0.8601, 0.4961, 0.1502], ["O", 0.0866, 0.9441, 0.8079], ["N", 0.2539, 0.8096, 0.1964], ["Nb", 0.2274, 0.7482, 0.345], ["Nb", 0.7427, 0.6807, 0.8], ["O", 0.9851, 0.7994, 0.6435], ["N", 0.5015, 0.4451, 0.9289], ["Y", 0.9508, 0.8505, 0.9086], ["O", 0.5906, 0.0203, 0.8094], ["N", 0.115, 0.6086, 0.7926], ["N", 0.5426, 0.3883, 0.184], ["O", 0.7286, 0.4467, 0.3223], ["O", 0.2474, 0.3031, 0.1793], ["O", 0.8569, 0.0002, 0.621], ["O", 0.779, 0.8383, 0.7816], ["O", 0.0157, 0.2319, 0.156], ["O", 0.513, 0.0134, 0.1304], ["O", 0.3653, 0.0318, 0.762], ["O", 0.761, 0.9403, 0.1583], ["O", 0.7044, 0.1794, 0.0969], ["O", 0.1941, 0.0608, 0.1925], ["O", 0.5771, 0.6705, 0.8409], ["O", 0.3472, 0.5723, 0.1001], ["O", 0.3548, 0.6813, 0.8989], ["Nb", 0.9031, 0.8695, 0.2368], ["Nb", 0.0901, 0.4819, 0.4528], ["O", 0.8442, 0.0119, 0.9073], ["O", 0.0715, 0.1491, 0.9112], ["N", 0.5244, 0.2237, 0.9297], ["Nb", 0.715, 0.5858, 0.2023], ["N", 0.4375, 0.3726, 0.4224], ["Nb", 0.5025, 0.1042, 0.662], ["Nb", 0.5988, 0.3406, 0.3395], ["Y", 0.3328, 0.4631, 0.2647], ["Nb", 0.1884, 0.072, 0.8158], ["N", 0.4785, 0.2776, 0.6833], ["O", 0.1061, 0.1347, 0.4162], ["N", 0.3479, 0.4841, 0.6781], ["O", 0.5389, 0.5951, 0.5683], ["Nb", 0.9116, 0.5003, 0.9881], ["O", 0.4629, 0.8451, 0.6003], ["O", 0.7868, 0.5852, 0.6767], ["Y", 0.5176, 0.7673, 0.4232], ["Y", 0.0216, 0.9816, 0.5255], ["O", 0.264, 0.8022, 0.6901]]}, "structure_after_r2scan": {"lattice_angstrom": [[11.322, 0.131, 0.122], [0.131, 11.067, 0.105], [0.122, 0.105, 11.245]], "sites_fractional": [["O", 0.7891, 0.1834, 0.8038], ["N", 0.2363, 0.2686, 0.7397], ["Nb", 0.1345, 0.1991, 0.2555], ["Nb", 0.0983, 0.749, 0.6926], ["O", 0.1147, 0.7584, 0.0138], ["Y", 0.4408, 0.0353, 0.9572], ["O", 0.6572, 0.3903, 0.5152], ["O", 0.1684, 0.052, 0.6392], ["Nb", 0.1664, 0.9099, 0.0846], ["Nb", 0.7401, 0.9446, 0.4966], ["O", 0.6517, 0.1844, 0.3322], ["Y", 0.7546, 0.5727, 0.487], ["O", 0.1852, 0.3621, 0.3811], ["Nb", 0.4654, 0.5984, 0.9894], ["O", 0.167, 0.5853, 0.3079], ["O", 0.0599, 0.7799, 0.2745], ["Nb", 0.1867, 0.5969, 0.9588], ["O", 0.0977, 0.3831, 0.5941], ["N", 0.0687, 0.5214, 0.072], ["O", 0.3771, 0.8793, 0.3863], ["Y", 0.8821, 0.164, 0.985], ["N", 0.8727, 0.725, 0.1689], ["O", 0.97, 0.3451, 0.9244], ["Nb", 0.5011, 0.4219, 0.5756], ["Y", 0.2326, 0.2311, 0.5349], ["N", 0.9505, 0.5432, 0.3907], ["Nb", 0.6029, 0.3157, 0.0384], ["O", 0.6928, 0.6993, 0.3272], ["N", 0.3873, 0.0897, 0.5333], ["O", 0.7495, 0.3887, 0.9897], ["O", 0.7099, 0.7865, 0.5354], ["N", 0.8325, 0.6276, 0.9298], ["Nb", 0.9994, 0.6036, 0.2215], ["Nb", 0.6461, 0.0452, 0.218], ["Y", 0.1441, 0.3009, 0.0001], ["O", 0.3028, 0.1919, 0.9365], ["O", 0.5942, 0.6413, 0.091], ["Nb", 0.3217, 0.9326, 0.5416], ["N", 0.6477, 0.0602, 0.5953], ["O", 0.3768, 0.6495, 0.3501], ["Y", 0.42, 0.6896, 0.7069], ["Nb", 0.1973, 0.4582, 0.722], ["Nb", 0.4009, 0.3205, 0.8473], ["Nb", 0.7549, 0.0318, 0.7668], ["O", 0.2473, 0.9721, 0.9539], ["N", 0.2522, 0.4396, 0.8982], ["O", 0.159, 0.5991, 0.5731], ["N", 0.8756, 0.9672, 0.382], ["O", 0.1792, 0.8824, 0.4507], ["O", 0.6229, 0.9477, 0.3684], ["N", 0.9933, 0.9615, 0.102], ["N", 0.8625, 0.4994, 0.1673], ["O", 0.0424, 0.8556, 0.8035], ["N", 0.2848, 0.8228, 0.1748], ["Nb", 0.2489, 0.7664, 0.3237], ["Nb", 0.7343, 0.6683, 0.7969], ["O", 0.9954, 0.786, 0.5776], ["N", 0.4995, 0.4472, 0.9296], ["Y", 0.9197, 0.8219, 0.9514], ["O", 0.5873, 0.0188, 0.8144], ["N", 0.1069, 0.6008, 0.8066], ["N", 0.5218, 0.3636, 0.1863], ["O", 0.6895, 0.4822, 0.3105], ["O", 0.2422, 0.3017, 0.1716], ["O", 0.8582, 0.9968, 0.6269], ["O", 0.7779, 0.8245, 0.7843], ["O", 0.0118, 0.2296, 0.1537], ["O", 0.5138, 0.0152, 0.1394], ["O", 0.3688, 0.0287, 0.7686], ["O", 0.7585, 0.936, 0.1639], ["O", 0.705, 0.1762, 0.0996], ["O", 0.1917, 0.0571, 0.1941], ["O", 0.5679, 0.6725, 0.8376], ["O", 0.3331, 0.5656, 0.0922], ["O", 0.3442, 0.6831, 0.8955], ["Nb", 0.9181, 0.8847, 0.2345], ["Nb", 0.0974, 0.4984, 0.4569], ["O", 0.8284, 0.9922, 0.9181], ["O", 0.0719, 0.1328, 0.8965], ["N", 0.5158, 0.2205, 0.9382], ["Nb", 0.7294, 0.616, 0.1894], ["N", 0.4395, 0.3708, 0.4307], ["Nb", 0.501, 0.1023, 0.6642], ["Nb", 0.594, 0.3419, 0.339], ["Y", 0.3306, 0.4564, 0.2632], ["Nb", 0.2061, 0.106, 0.8012], ["N", 0.4897, 0.2784, 0.6923], ["O", 0.1027, 0.1454, 0.4171], ["N", 0.3554, 0.4874, 0.6809], ["O", 0.5413, 0.5983, 0.562], ["Nb", 0.8985, 0.48, 0.9985], ["O", 0.4631, 0.8476, 0.5929], ["O", 0.7863, 0.5725, 0.6753], ["Y", 0.5289, 0.7634, 0.4212], ["Y", 0.0211, 0.9854, 0.5174], ["O", 0.2552, 0.8059, 0.6675]]}, "run_times": ["r²SCAN and HSE06 on the channel's crystal in our DFT code (8 atoms): 26 s on 16 vCPUs (Intel Xeon).", "melt, quench and vibrations of the glass with PET-MAD, 6 runs (96 atoms): 1,464 to 1,773 s each on 4 vCPUs (AMD EPYC, Intel Xeon).", "r²SCAN relaxation of the glass in our DFT code, 6 runs (96 atoms): 224 to 1,170 s each on 16 vCPUs (AMD EPYC, Intel Xeon).", "levels of the glass in our DFT code, once with HSE06 and twice with dielectric-dependent PBE0, 6 runs (96 atoms): 189 to 603 s each on 16 vCPUs (AMD EPYC, Intel Xeon).", "melt and quench of the insulator on the channel with PET-MAD, 10 runs (218 atoms): 532 to 1,165 s each on 16 vCPUs (AMD EPYC, Intel Xeon).", "r²SCAN relaxation of the stack in our DFT code, 10 runs (218 atoms): 126 to 429 s each on 16 vCPUs (AMD EPYC, Intel Xeon)."]}